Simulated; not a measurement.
{"formula": "RbMgScSe3", "space_group": "P2_1/m", "property": "band gap", "method": {"name": "HSE06, without phonons or spin–orbit coupling, but for the values that name the coupling", "program": "dft", "known_error": "In our tests on 150 semiconductors to which it gave 1 to 4 eV, HSE06 missed the measured gap by 0.3 eV on average, and was up to about 1 eV too narrow in ionic ones."}, "notes": ["In our tests on 16 gaps under 4 eV, HSE06 with the coupling was 0.2 eV narrower than measured on average, and it can be 1 eV narrower in an ionic crystal."], "values": {"band_gap_eV": 2.76, "gap_type": "direct", "valence_top_at": "Γ", "conduction_bottom_at": "Γ", "least_direct_gap_eV": 2.76, "band_gap_with_spin_orbit_eV": 2.7}, "structure": {"cell": {"a": 8.92, "b": 4.077, "c": 9.958, "beta": 110.03}, "sites": [["Rb", "2e", 0.2228, 0.25, 0.2454], ["Mg", "2e", 0.0877, 0.25, 0.6162], ["Sc", "2e", 0.6673, 0.25, 0.1246], ["Se", "2e", 0.1239, 0.25, 0.8752], ["Se", "2e", 0.5232, 0.25, 0.8475], ["Se", "2e", 0.7856, 0.25, 0.4515]], "relaxed_in": "r²SCAN+rVV10", "starting_structure": "a calculated one from the Alexandria database"}, "ground_state": {"method": "r²SCAN+rVV10", "program": "dft", "energy_above_hull_meV_per_atom": 47, "band_gap_eV": 2.15, "magnetic_order": "none"}, "notes_on_the_results": {"notes": ["The gap with spin–orbit coupling is HSE06's, less the 0.06 eV that the coupling takes from the gap in r²SCAN on this structure."]}, "run_times": {"this_property": ["HSE06 single point with band energies (12 atoms, 36 k-points, bands at 5 k-points): 43 s on 16 vCPUs (Intel Xeon).", "r²SCAN single point, 2 runs (12 atoms): 11 s (32 k-points) and 31 s (120 k-points) on 4 vCPUs (Intel Xeon).", "r²SCAN single point with band energies (12 atoms, 32 k-points, bands at 88 k-points): 16 s on 16 vCPUs (Intel Xeon).", "r²SCAN single point with band energies (12 atoms, 32 k-points, bands at 11 k-points): 19 s on 4 vCPUs (Intel Xeon).", "r²SCAN+SOC single point with band energies (12 atoms, 32 k-points, with a search for the band edges over many further k-points): 26 s on 16 vCPUs (Intel Xeon).", "Together these used 27 vCPU-minutes.", "Of these, the runs added for a study of the band edges with spin–orbit coupling (methods run: r²SCAN, r²SCAN+SOC) used 15 vCPU-minutes.", "A calculation may also rest on runs that weren't added for it."]}}